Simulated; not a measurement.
{"formula": "Sm2SCl4", "space_group": "C2/c", "property": "vacancy", "of": {"defect": "Sm vacancy", "charge": 0}, "method": {"name": "r²SCAN supercell, relaxed in a fixed cell", "program": "our DFT code", "known_error": "In 25 pure metals the vacancy's energy was 0.3 eV from the measured one on average and up to 1.1 eV off, and five vacancies other than O's in compounds with a gap were 0.2 to 1.1 eV too low; no alloy or metallic compound was checked, and of magnetic compounds only two oxides, whose O vacancies were 0.3 and 0.9 eV too high."}, "notes": ["Only the neutral defect was calculated, though in a crystal with a gap a charged one may cost less.", "The remaining notes are on the crystal's structure and ground state.", "Sm is calculated as trivalent, with its 4f electrons held in the core, so their moment and levels are left out. Its PAW file is pslibrary's, regenerated with an added f projector that was set by agreement with VASP.", "Sm's empty 4f level may really lie below the conduction band, and narrow the gap.", "The gap in r²SCAN is usually too narrow, unless a real 4f level lies inside it."], "structure": {"cell": {"a": 15.259, "b": 6.429, "c": 7.032, "beta": 98.06}, "sites": [["Sm", "8f", 0.1073, 0.2072, 0.0778], ["S", "4e", 0, 0.9347, 0.25], ["Cl", "8f", 0.0885, 0.3952, 0.4245], ["Cl", "8f", 0.2202, 0.0804, 0.8198]], "relaxed_in": "r²SCAN", "starting_structure": "a measured one from the Crystallography Open Database"}, "values": {"formation_energy_with_its_atom_put_in_its_element_eV": null, "element_as": null, "change_of_net_moment_without_4f_moments_muB": null}, "ground_state": {"method": "r²SCAN", "program": "our DFT code", "energy_above_hull_meV_per_atom": 2, "magnetic_order_without_4f_moments": "none"}, "notes_on_the_results": {"notes": ["Its energy isn't settled. Of the 66 atoms over 5.0 Å away, it moves 1 by more than the 0.5 Å that is allowed. The largest such move is Cl's 0.54 Å, so the supercell may be too small for it, or the crystal unstable. In a supercell of 84 atoms that repeats every 13.6 Å, the calculation gave 9.25 eV for the vacancy, against rhombohedral Sm (space group R-3m). The cell's net moment changed by 1.00 μB. A lone vacancy's energy in this crystal may be very different, so nothing here counts as a value. A learned potential (PET-OMat) gave DFT its first guess. Eight further starting structures for DFT had a new bond between two of the vacancy's anions, or one anion moved into the empty site. Those gave no clearly lower form."]}, "run_times": {"this_property": ["The learned potential PET-OMat, relaxations of a supercell with a vacancy (83 atoms, 1 defect position): 50 s on 16 vCPUs (AMD EPYC).", "Our DFT code, r²SCAN relaxation in a fixed cell, 23 runs (4 k-points): from 50 s (84 atoms, 6 steps) to 2.1 min (83 atoms, 17 steps) on 16 vCPUs (AMD EPYC), summing to 31 min.", "Our DFT code, r²SCAN single point, 18 runs (83 atoms, spin-polarised): from 27 s (4 k-points) to 89 s (2×2×2 k-mesh) on 16 vCPUs (AMD EPYC), summing to 13 min.", "Our DFT code, r²SCAN single point, 2 runs (14 atoms): 11 s (24 k-points) and 15 s (48 k-points) on 4 vCPUs (AMD EPYC).", "Together these used 12 vCPU-hours.", "Its runs, timed or not, include those on the perfect crystal, but not any shared ones behind its element's energy."]}}